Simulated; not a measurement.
{"formula": "InAlO3", "space_group": "Pnma", "property": "elastic stiffness", "method": {"name": "r²SCAN, from the stresses under strains of about 1% with the atoms relaxed, at 0 K", "program": "dft", "known_error": "In our tests of r²SCAN on semiconductors and insulators without moments, the bulk modulus was typically 6% from the measured one (167 crystals), and the shear modulus 4%, mostly too high (57)."}, "notes": ["The constants are the independent ones, in Voigt's notation, with x along a and y in the plane of a and b.", "The first three moduli are a polycrystal's, as Hill's means of Reuss's and Voigt's bounds, and they give the sound speeds and the Debye temperature. The hydrostatic bulk modulus is a single crystal's, in the limit of zero pressure. The minimum conductivity is Cahill's estimate of what vibrations alone would carry in the same solid fully disordered, at high temperature, and isn't the crystal's.", "An elastically stable crystal can still have unstable vibrations.", "The remaining notes are on the crystal's structure and ground state.", "The gap in r²SCAN is typically 20 to 30% too narrow, by our tests."], "caution": "The crystal's structure or ground state is in some doubt; see the notes after the results.", "values": {"bulk_modulus_GPa": 220, "shear_modulus_GPa": 118, "young_modulus_GPa": 301, "poisson_ratio": 0.27, "elastically_stable": true, "elastic_constants_GPa": {"C11": 431, "C12": 141, "C13": 139, "C22": 305, "C23": 147, "C33": 413, "C44": 123, "C55": 98.4, "C66": 137}, "density_g_per_cm3": 6.44, "hydrostatic_bulk_modulus_GPa": 218, "bulk_modulus_bounds_GPa": [218, 222], "shear_modulus_bounds_GPa": [116, 120], "universal_anisotropy_index": 0.17, "bulk_over_shear_modulus": 1.86, "young_moduli_along_x_y_z_GPa": [351, 231, 329], "linear_compressibilities_along_x_y_z_per_TPa": [1.23, 2.1, 1.26], "longitudinal_sound_speed_km_per_s": 7.66, "transverse_sound_speed_km_per_s": 4.28, "mean_sound_speed_km_per_s": 4.77, "debye_temperature_K": 663, "minimum_lattice_thermal_conductivity_W_per_m_K": 2.0}, "structure": {"cell": {"a": 5.243, "b": 7.387, "c": 5.054}, "sites": [["In", "4c", 0.0562, 0.25, 0.4817], ["Al", "4a", 0, 0, 0], ["O", "4c", 0.4557, 0.25, 0.6113], ["O", "8d", 0.2006, 0.5587, 0.6973]], "relaxed_in": "r²SCAN", "starting_structure": "a calculated one from the Open Quantum Materials Database"}, "ground_state": {"method": "r²SCAN", "program": "dft", "energy_above_hull_meV_per_atom": 47, "magnetic_order": "none"}, "notes_on_the_results": {"notes": ["The remaining notes are on the crystal's structure and ground state.", "Another structure of this formula, one from the Materials Project in space group P6_3/mmc, lies 15 meV per atom below the crystal."]}, "run_times": {"this_property": ["r²SCAN relaxation in a fixed cell for the elastic constants, 7 runs (20 atoms, 96 k-points): from 8 s (1 step) to 17 s (4 steps) on 16 vCPUs (AMD EPYC), summing to 95 s."]}}